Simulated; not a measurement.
{"formula": "Sr3MgTa2O9", "space_group": "P-3m1", "property": "point defect", "of": {"defect": "Sr vacancy", "site": ["Sr", "2d", "1/3", "2/3", 0.3376]}, "method": {"name": "r²SCAN supercell at one k-point, searched from several starting structures in PBEsol, corrected for its size, and set against HSE06's band edges", "program": "VASP 6.6.1, with our DFT code for the band edges and the permittivity, and pydefect 0.10.1 for the correction", "known_error": "This sort of defect wasn't checked systematically, but donors' levels deeper than 0.1 eV were 0.4 eV from measured ones on average, and anion vacancies' 0.6 eV; formation energies were 0.5 eV off for Schottky and Frenkel pairs, nearly all in halides, and a like calculation of neutral oxygen vacancies was 0.8 eV off."}, "notes": ["The band edges are HSE06's, by our DFT code, 4.8 eV apart. Aligned by the mean electrostatic potential, HSE06's valence-band top lies 0.72 eV below r²SCAN's, and its conduction-band bottom 0.27 eV above r²SCAN's, whose gap is 3.85 eV with the supercell's settings. These values leave out spin–orbit coupling, which narrows the ground state's gap by 0.08 eV. Unless it is said below, a deep level stays put while those edges move, so its depth changes by that edge's shift.", "At a charge of 0 or above, the vacancy's holes can bond the anions around it in many ways. So further starting structures brought those anions together, or moved one towards the empty site. The most promising new structures, if any, were also relaxed in r²SCAN, and count where it finds them clearly lower. A still lower one isn't ruled out.", "Only the nearest neighbours are listed, so longer bonds may be left out.", "The remaining notes are on the crystal's structure and ground state.", "A real form can lie above another if it is made at high pressure or temperature. DFT can also misrank two forms, as r²SCAN puts rutile above anatase, and hcp Co above bcc.", "In a wide-gap oxide of Ti, V, Nb, Ta, Mo or W, the gap in r²SCAN is typically 0 to 15% below the measured edge of absorption, by our tests."], "caution": "Some of these results are doubtful; see the notes after them.", "values": {"stable_charges": null, "transition_levels": null, "formation_energy_with_fermi_level_at_valence_band_top_eV": null, "formation_energy_with_fermi_level_in_mid_gap_eV": null}, "structure": {"cell": {"a": 5.656, "c": 6.954}, "sites": [["Sr", "1a", 0, 0, 0], ["Sr", "2d", "1/3", "2/3", 0.3376], ["Mg", "1b", 0, 0, 0.5], ["Ta", "2d", "1/3", "2/3", 0.8209], ["O", "3e", 0.5, 0, 0], ["O", "6i", 0.1692, 0.8308, 0.672]], "relaxed_in": "r²SCAN", "starting_structure": "a calculated one from the Materials Project"}, "ground_state": {"method": "r²SCAN", "program": "our DFT code", "energy_above_hull_meV_per_atom": 10, "magnetic_order": "none"}, "notes_on_the_results": {"notes": ["Charges from +2 to −2 were calculated, in a supercell of 90 atoms whose images lie 9.8 Å apart. There, at one mean-value k-point, away from Γ, VASP relaxed 30 defect structures with PBEsol, and then, with r²SCAN, the best at each charge that the defect held. A relaxation stops, often at its first step in the second functional, once it is predicted to gain under 4 meV more in the first or 8 meV in the second, and that gain is counted. One that runs out of steps may have up to 50 meV left. The size correction (after Kumagai and Oba) uses a static permittivity of 35 to 46 by axis. Of two sites it is on the one that is lowest at a charge of −2, by 0.28 eV in PBEsol. Its other charges were started only there, and on another site its levels may differ.", "The defect's levels aren't settled, since the perfect crystal itself gains by the distortion that the defect sets off.", "What follows is what came out all the same, and none of it is settled. Started from the distortion around one of the defect's states, the perfect supercell falls by 1.23 eV in PBEsol, and each state's energy may hold a gain of that kind. As the Fermi level rises through the gap, the defect's charge goes from +2 to 0, then −1, then −2. (+2/0) isn't settled: at a charge of +1, its electron might trap itself in so polar a crystal, and no distortion that would trap it was calculated. Whatever that state's energy, the charges +2 and 0 cross 0.18 eV above the valence-band top and 4.66 eV below the conduction-band bottom. The charge of 0 may not be stable at all, since the state at a charge of +1 may lie lower. (0/−1) isn't settled: it comes out 0.21 eV above the valence-band top and 4.63 eV below the conduction-band bottom, but would move towards the trapped hole's level by as much as that one is too deep. The crossing (0/−2) doesn't depend on that, and lies 0.53 eV above the valence-band top. (−1/−2) lies 0.84 eV above the valence-band top and 4.00 eV below the conduction-band bottom: its hole traps itself on a pair of O that were 2.75 Å apart. That comes from the closed shell's own orbital, counted from the band edge, which avoids the self-interaction that spreads such a carrier. This level moves with that edge, so HSE06's shift is no part of its depth.", "At a charge of −2, its 12 nearest O (at first 2.83 to 2.86 Å away) move by up to 0.3 Å outwards and 0.2 Å inwards, and its 4 nearest Ta (at first 3.36 to 3.45 Å away) move about 0.05 Å inwards. At a charge of 0, one O atom nearby moves 1.5 Å towards the site, and then has 1 O at 1.51 Å. At a charge of +2, one O atom nearby moves 1.5 Å, and then has 1 O at 1.51 Å, while one other O atom moves 1.4 Å, and 4 atoms have between them formed 2 O–O bonds of 1.51 Å. At a charge of −1 the defect has the trapped hole. It is shared by two O, which close from 2.75 to 2.41 Å and hold 57% and 31% of its orbital.", "Formation energy, not settled: −0.76 eV with the Fermi level in mid-gap (2.65 eV at the valence-band top and −5.60 eV at the conduction-band bottom), under the conditions of growth that favour the defect most, with a chemical potential, counted from the element at 0 K, of −5.90 eV for Sr, in equilibrium with O₂ gas at 1000 K and 1 bar, solid Mg₄Ta₂O₉ from the Materials Project and solid SrTa₂O₆ from the Materials Project. Under the conditions that favour it least, it costs 5.11 eV more. Where the energy is below zero, the defect would form until it had moved the Fermi level.", "At a charge of −1 the defect can capture an electron from the conduction-band bottom, which frees 4.00 eV. Its luminescence isn't settled, since its levels aren't, so these numbers are only for information. The atoms then move, by 5.3 amu^½ Å in mass-weighted distance, and give 1.45 eV to phonons, so the emission peaks at 2.54 eV. Of that relaxation, 0.36 eV is the correction for the cell's size, mostly for the ions' polarisation beyond it. The motion and its forces are only those within the cell. By the forces that set off that motion, the phonons' mean energy is 53 meV, and so the Huang–Rhys factor is 27. That makes the band 0.65 eV wide at half its height in the cold, and 0.74 eV at 300 K. The two states' parabolas cross 1.1 eV up, which is the classical barrier to capture without light. Any error in HSE06's gap passes into these energies.", "These further numbers aren't settled. A state at a charge of +1 isn't counted, since this method can't put a further, loosely held hole on the same footing as the trapped first one. If it is counted, then by r²SCAN's own states, at +2, +1, 0 and −2, without the trapped one, the metastable (+2/+1) lies 0.58 eV above the valence-band top. A carrier in a wide orbital is counted from its band edge there, and moves with it from r²SCAN to HSE06. The energy of so spread a hole depends on the cell. At its one k-point, the perfect crystal's highest filled level lies 0.08 eV below the valence-band top.", "The remaining notes are on the crystal's structure and ground state.", "The crystal lies 10 meV per atom above another structure of this formula, one from our own calculations in space group P-3c1."]}, "run_times": {"this_property": ["Our DFT code, r²SCAN single point (15 atoms, 4×4×4 k-mesh): 9 s on 4 vCPUs (AMD EPYC).", "Our DFT code, HSE06 single point with band energies (15 atoms, 36 k-points, bands at 2 k-points): 31 s on 16 vCPUs (AMD EPYC).", "Our DFT code, r²SCAN single point with band energies (15 atoms, 5×5×5 k-mesh, bands at 4 k-points): 9 s on 4 vCPUs (AMD EPYC).", "Our DFT code, r²SCAN DFPT Γ-point phonons, permittivity and Born charges with their ground state (15 atoms, 4×4×4 k-mesh, further k-points of its own for the field's response): 26 s on 16 vCPUs (AMD EPYC).", "pydefect, finite-size charge corrections, 29 runs: 2 to 6 s each on 4 vCPUs, summing to 88 s.", "Its runs, timed or not, include those on the perfect crystal, and any on an element, but not those behind its hull of competing phases."]}}